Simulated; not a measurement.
{"formula": "CaLaPS", "space_group": "R3m", "property": "Bader charges", "method": {"name": "r²SCAN+rVV10, with Bader's analysis of the density", "program": "our DFT code", "known_error": "In our tests on over 100 crystals, our DFT code's and VASP's mean charges of an element differed by 0.01 e in the median, and by about 0.3 e at most, in perchlorates, where our DFT code's match a calculation with all the electrons."}, "notes": ["A Bader charge is not an oxidation state: in a salt it's usually smaller, and in an alloy it also counts how the atoms share the space.", "Our own script averages the atoms' charges, and gives any maximum of the density on a bond between two like atoms of a non-metal or metalloid to those atoms.", "The remaining notes are on the crystal's structure and ground state.", "The gap in r²SCAN+rVV10 is typically 20 to 30% too narrow, by our tests."], "values": {"mean_charges_e": {"Ca": 1.49, "La": 1.77, "P": -1.8, "S": -1.45}, "mean_basin_volumes_Å3": {"Ca": 14.0, "La": 21.7, "P": 34.4, "S": 32.6}}, "structure": {"cell": {"a": 4.196, "c": 20.209}, "sites": [["Ca", "3a", 0, 0, 0], ["La", "3a", 0, 0, 0.4949], ["P", "3a", 0, 0, 0.7492], ["S", "3a", 0, 0, 0.2504]], "relaxed_in": "r²SCAN+rVV10", "starting_structure": "a calculated one from the Alexandria database"}, "ground_state": {"method": "r²SCAN+rVV10", "program": "our DFT code", "energy_above_hull_meV_per_atom": 77, "magnetic_order": "none"}, "run_times": {"this_property": ["Our DFT code, r²SCAN+rVV10 single point with Bader charges (4 atoms, 392 k-points): 13 s on 4 vCPUs (AMD EPYC)."]}}